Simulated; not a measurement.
{"formula": "BiPS4", "space_group": "Ibca", "property": "point defect", "of": {"defect": "Bi vacancy", "site": ["Bi", "8e", 0, 0.25, 0.3624]}, "method": {"name": "r²SCAN+rVV10 supercell at one k-point, searched from several starting structures in PBEsol, corrected for its size, and set against HSE06's band edges", "program": "VASP 6.6.1, with our DFT code for the band edges and the permittivity, and pydefect 0.10.1 for the correction", "known_error": "This sort of defect wasn't checked systematically, but donors' levels deeper than 0.1 eV were 0.4 eV from measured ones on average, and anion vacancies' 0.6 eV; formation energies were 0.5 eV off for Schottky and Frenkel pairs, nearly all in halides, and a like calculation of neutral oxygen vacancies was 0.8 eV off."}, "notes": ["The remaining notes are on the crystal's structure and ground state.", "Without spin–orbit coupling, the gap in r²SCAN+rVV10 of a compound of Pb, Bi or Po can be far wider than the real one, as it is in PbTe and Bi₂Te₃.", "With spin–orbit coupling a gap in r²SCAN+rVV10 is usually too narrow, so it needn't be nearer the real one than the gap without."], "caution": "Some of these results are doubtful; see the notes after them.", "structure": {"cell": {"a": 11.058, "b": 10.6, "c": 19.535}, "sites": [["Bi", "8e", 0, 0.25, 0.1059], ["Bi", "8e", 0, 0.25, 0.3624], ["P", "8c", 0.0366, 0, 0.25], ["P", "8d", 0.25, 0.2814, 0], ["S", "16f", 0.0707, 0.0046, 0.6646], ["S", "16f", 0.0958, 0.1108, 0.4964], ["S", "16f", 0.1409, 0.1584, 0.2578], ["S", "16f", 0.2404, 0.1738, 0.0864]], "relaxed_in": "r²SCAN+rVV10", "starting_structure": "a measured one from the Crystallography Open Database"}, "values": {"host_band_gap_eV": 2.29, "stable_charges": [3, 1, -3], "further_charges_may_be_stable": true, "transition_levels": [{"charges": "+3/+1", "above_valence_band_eV": 0.5, "below_conduction_band_eV": 1.79}, {"charges": "+1/-3", "above_valence_band_eV": 1.12, "below_conduction_band_eV": 1.17}], "formation_energy_with_fermi_level_at_valence_band_top_eV": {"+3": -0.79, "+2": -0.25, "+1": 0.21, "0": 1.68, "-1": 2.62, "-3": 4.68}, "formation_energy_with_fermi_level_in_mid_gap_eV": 1.25, "growth_for_these_energies": {"favours_the_defect": "most", "chemical_potentials_from_elements_at_0_K_eV": {"Bi": -1.53}, "in_equilibrium_with": ["elemental S", "solid P₂S₇ from the Materials Project"]}, "opposite_growth": {"chemical_potentials_from_elements_at_0_K_eV": {"Bi": -0.61}, "in_equilibrium_with": ["solid Bi₂S₃ from the Materials Project", "solid Bi₄(P₂S₆)₃ (structure by analogy)"], "adds_to_formation_energy_eV": 0.92}, "capture_of_a_carrier": {"charge_before": 0, "captures": "hole", "zero_phonon_line_eV": 1.47, "relaxation_energy_eV": 1.2, "mean_phonon_energy_meV": null, "huang_rhys_factor": null, "classical_barrier_to_nonradiative_capture_eV": null, "emission_peak_if_radiative_eV": null, "emission_width_at_300_K_eV": null}}, "ground_state": {"method": "r²SCAN+rVV10", "program": "our DFT code", "energy_above_hull_meV_per_atom": 0, "magnetic_order": "none"}, "notes_on_the_results": {"notes": ["Charges from +3 to −3 were calculated, in a supercell of 48 atoms whose images lie 10.6 Å apart. There, at one mean-value k-point, away from Γ, VASP relaxed 62 defect structures with PBEsol, and then, with r²SCAN+rVV10, the best at each charge that the defect held. A relaxation stops, often at its first step in the second functional, once it is predicted to gain under 4 meV more in the first or 8 meV in the second, and that gain is counted. One that runs out of steps may have up to 50 meV left. The size correction (after Kumagai and Oba) uses a static permittivity taken as 25 to 96 by axis. In our DFT code's perturbation theory with r²SCAN a polar vibration is too near zero in frequency to fix the permittivity, and that vibration is taken as real and very soft. Of two sites it is on the one that is lowest at a charge of −3, by 0.08 eV in PBEsol. Its other charges were started only there, and on another site its levels may differ.", "Aligned by the mean electrostatic potential, HSE06's valence-band top lies 0.38 eV below r²SCAN+rVV10's, and its conduction-band bottom 0.13 eV above r²SCAN+rVV10's, whose gap is 1.78 eV with the supercell's settings. These values leave out spin–orbit coupling, which narrows the ground state's gap by 0.38 eV. Unless it is said below, a deep level stays put while those edges move, so its depth changes by that edge's shift.", "The level (+3/+1) takes more than one electron at once, but there the charge +2 lies 0.04 eV higher, so near that a negative U isn't shown. The level (+1/−3) takes more than one electron at once (negative U), and there the charge 0 lies 0.35 eV higher, −1 lies 0.17 eV higher and −2 lies 0.40 eV higher with its hole self-trapped (and its self-interaction taken out).", "At a charge of −3, its 8 nearest S (at first 2.75 to 3.19 Å away) move by up to 0.2 Å outwards and 0.1 Å inwards. At a charge of +1, one S atom nearby moves 3.7 Å, into the empty site, and then has 2 S at 2.03 Å. At a charge of +3, one S atom nearby moves 4.0 Å, into the empty site, and then has 3 S at 2.11 Å.", "At a charge of −1 it or the atoms near it can rearrange, but the best such structure that was found misses being stable by 0.17 eV where it comes nearest: its 8 nearest S (at first 2.75 to 3.19 Å away) move by up to 0.2 Å outwards and 0.5 Å inwards, and two S have formed a bond of 2.11 Å.", "At a charge of 0 the defect can capture a hole from the valence-band top, which frees 1.47 eV. The atoms then rearrange, by 32.0 amu^½ Å in mass-weighted distance, and give 1.20 eV to phonons, so the emission peaks at 0.27 eV. Of that relaxation, 0.26 eV is the correction for the cell's size, mostly for the ions' polarisation beyond it. The motion and its forces are only those within the cell. An atom moves by 1.5 Å or more, so that distance is too long if a like site lies nearer. By the forces that set off that motion, the phonons' mean energy is 17 meV, and so the Huang–Rhys factor is 72. That makes the band 0.33 eV wide at half its height in the cold, and 0.60 eV at 300 K. The two states' parabolas cross 0.02 eV up, which is the classical barrier to capture without light. Any error in HSE06's gap passes into these energies. This capture is at the level (+1/0), 1.47 eV above the valence-band top and 0.82 eV below the conduction-band bottom. That isn't among the levels above, since the state at a charge of 0 misses being stable by 0.35 eV where it comes nearest. In that state, with one unpaired electron and 76% of the atoms' spin on one P and two S, one S atom nearby moves 2.6 Å, into the empty site, and then has 2 S at 2.03 to 2.07 Å. One pair of parabolas doesn't describe so long a move, so the phonons' energy, the Huang–Rhys factor and the barrier can't be trusted. By these energies so much of what the capture frees goes to phonons that it would hardly give light, so its peak and width are only for information. The hole is taken from its band's edge, though by this method it first traps itself in this crystal, by 0.22 eV, which would lower the zero-phonon line by as much. In our tests in GaN, this method's emission peaks were 0.15 to 0.9 eV too low.", "At a charge of +2, +1 and −1 at least one starting structure didn't settle, or rearranged the whole cell, and is left out. At a charge of −1 or above, the vacancy's holes can bond the anions around it in many ways. So further starting structures brought those anions together, or moved one towards the empty site. The most promising new structures, if any, were also relaxed in r²SCAN+rVV10, and count where it finds them clearly lower. A still lower one isn't ruled out.", "With the Fermi level at the valence-band top, the formation energy is 3.96 eV at a charge of −2. By these runs that charge is never stable.", "With the Fermi level less than 0.26 eV above the valence-band top, or less than 0.73 eV below the conduction-band bottom, its energy is below zero, so it would form until it had pushed the Fermi level back.", "At a charge of +3 it has in effect become S on Bi's site beside a vacancy of S. No barrier to that change was calculated, so a plain vacancy may persist, with other levels. Only the nearest neighbours are listed, so longer bonds may be left out.", "The remaining notes are on the crystal's structure and ground state.", "An estimate puts this formula's other structure higher. It rests on a stored DFT result in our DFT code's r²SCAN+D4, shifted by a fit to the scale of our DFT code's r²SCAN+rVV10. Only the shift depends on a structure that a learned potential relaxed.", "The ground state's band edges weren't searched for again with spin–orbit coupling, so its gap with that may be too wide."]}, "run_times": {"this_property": ["Our DFT code, r²SCAN single point (48 atoms, 12 k-points): 49 s on 4 vCPUs (AMD EPYC).", "Our DFT code, r²SCAN single point (48 atoms, 32 k-points): 18 s on 16 vCPUs (AMD EPYC).", "Our DFT code, r²SCAN single point with band energies, 4 runs (48 atoms): from 14 s (12 k-points, bands at 4 k-points) to 41 s (12 k-points, bands at 37 k-points) on 16 vCPUs (AMD EPYC), summing to 89 s.", "Our DFT code, HSE06 single point with band energies (48 atoms, 9 k-points, bands at 2 k-points): 4.8 min on 32 vCPUs (AMD EPYC).", "Our DFT code, r²SCAN DFPT Γ-point phonons, permittivity and Born charges with their ground state (48 atoms, 16 k-points, further k-points of its own for the field's response): 6.0 min on 16 vCPUs (AMD EPYC).", "Our DFT code, r²SCAN DFPT Γ-point phonons with their ground state (48 atoms, 72 k-points): 21 min on 16 vCPUs (AMD EPYC).", "pydefect, finite-size charge corrections, 79 runs: 2 to 6 s each on 4 vCPUs, summing to 3.6 min.", "Its runs, timed or not, include those on the perfect crystal, and any on an element, but not those behind its hull of competing phases."]}}